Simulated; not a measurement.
{"formula": "Ca2NiPdN", "space_group": "P4/mmm", "property": "optical response and colour of a metal", "method": {"name": "r²SCAN", "program": "dft", "known_error": "In our tests on 21 metals, its reflectance near 633 nm missed the measured one by 4 percentage points in the median, but by 19 to 28 in copper, TiN and AuAl₂, and in an earlier test by 38 in VN."}, "notes": ["The spectrum is that of independent particles, without local fields or spin–orbit coupling. The free electrons' damping isn't calculated, but taken as 0.1 eV. The transitions between bands are smeared by 0.1 eV, and their lifetimes, which would smooth peaks and dips, are left out.", "A reflectance is a flat surface's at normal incidence, and the colour is that of its mirror reflection in daylight. They and ε are means over polarisations. The film is free-standing and has that mean ε, and the sunlight is AM1.5G. The sphere is far smaller than the wavelength, and a value for a range is a mean over photon energy.", "The lowest plasmon is taken as the first energy at which ε₁ rises through zero with an ε₂ under 2, or under 5 if that zero is sharp. The strongest peak of energy loss can lie far higher."], "caution": "Some of these results are doubtful; see the notes after them.", "structure": {"cell": {"a": 4.983, "c": 3.519}, "sites": [["Ca", "2e", 0, 0.5, 0.5], ["Ni", "1a", 0, 0, 0], ["Pd", "1c", 0.5, 0.5, 0], ["N", "1b", 0, 0, 0.5]], "relaxed_in": "r²SCAN", "starting_structure": "a calculated one from the Alexandria database"}, "values": {"unscreened_plasma_energy_of_free_electrons_eV": 3.36, "least_unscreened_plasma_energy_over_polarisations_eV": 1.27, "polarisation_of_plasmon_and_onset": "along c", "lowest_plasmon_eV": 4.81, "interband_onset_eV": null, "width_of_clear_window_above_plasmon_eV": 0.0, "reflectance_percent": {"450 nm": 55, "550 nm": 53, "633 nm": 55, "650 nm": 55}, "permittivity_at_633_nm": {"ε1": 3.3, "ε2": 16}, "interband_ε2": {"0.5 eV": 28, "0.75 eV": 11, "1 eV": 11, "1.25 eV": 12, "1.5 eV": 15, "2 eV": 16, "3 eV": 7.4, "5 eV": 3.0}, "colour_CIELAB": {"L*": 78, "a*": 3, "b*": -1, "C*": 3}, "sunlight_absorbed_by_an_opaque_piece_percent": 46, "daylight_through_a_10_nm_film_percent": 29, "width_of_hyperbolic_range_eV": 0.78, "absorption_of_a_small_sphere_in_water_um2_per_um3": {"400 to 700 nm": 24, "700 to 1350 nm": 3.8}, "mean_interband_ε2_from_800_to_2500_nm": 13}, "ground_state": {"method": "r²SCAN", "program": "dft", "energy_above_hull_meV_per_atom": 42, "magnetic_order": "none", "kind_of_order_is_decided_in_this_method": false}, "notes_on_the_results": {"notes": ["The free electrons' plasma energy is 3.36 eV (1.3 across c and 5.5 along c). The plasmon is given for light polarised along c, where the crystal conducts best. That polarisation's ε₁ first rises through zero at 3.90 eV, but with an ε₂ of 3.8 that is too damped to count as a plasmon. With such a loss a zero counts only if its width is under a fifth of its energy, and this one's width is 1.47 eV. The lowest zero that is sharp, or has little loss, is the plasmon at 4.81 eV. By axis, the lowest plasmons are: none under 8 eV (a zero at 0.22 eV is too damped) across c and 4.81 eV (a zero at 3.90 eV is too damped) along c.", "Up to 8 eV, the mean ε₂ of the transitions between bands has local peaks of 16 at 1.7 eV and 4.0 at 6.1 eV. For light polarised along c, the ε₂ of the transitions between bands is already over 1 at 0.3 eV, the lowest energy that is looked at, so no onset is given. It is over 1 at the plasmon, so no clear window, in which it would stay under 1, opens there.", "At 633 nm, by axis, ε is 9.0 + 20i across c and −8.3 + 7.2i along c. Depending on the polarisation, it reflects 49% across c and 68% along c, a contrast of 19 points.", "Between 0.5 and 5 eV, a small sphere of it in water absorbs with its most prominent peak at 4.19 eV, where its cross-section for each volume is 88 μm² per μm³ and ε is −1.6 + 3.5i for the polarisation that absorbs most. The sphere's plasmon needs ε₁ near −3.5 and a small ε₂.", "From 0.78 eV to 1.56 eV the crystal is hyperbolic: ε₁ is negative for one polarisation and positive for another, and in both larger in size than ε₂. The loss matters least at 0.94 eV, where ε is 13 + 7.5i across c and −32 + 19i along c. Its lower end is set by the positive ε₁, and just beyond it ε is 10 + 10i across c. Its upper end is set by the positive ε₁, and just beyond it ε is 17 + 17i across c.", "Its free electrons move almost only along one direction. Such a metal often opens a gap by a Peierls distortion, which needs a larger cell or less symmetry than the relaxation allows.", "The remaining notes are on the crystal's structure and ground state.", "The magnetic order is undecided, since the lowest states are too close to rank with confidence."]}, "run_times": {"this_property": ["r²SCAN single point with independent-particle optics (5 atoms, 648 k-points, 324-point k-mesh for the optics, 78 bands, k·p interpolation between the k-points): 42 s on 4 vCPUs (AMD EPYC)."]}}